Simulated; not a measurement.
{"formula": "BaLaSe2F", "space_group": "P4/nmm", "property": "electronic permittivity and Born charges", "method": {"name": "HSE06 perturbation theory, with the ions held, on the structure from r²SCAN+rVV10", "program": "dft", "known_error": "In our tests of HSE06 on 19 crystals without moments, the electronic permittivity was typically 2% from the measured one, and at worst 35% too low."}, "notes": ["The indices and the reflectance, at normal incidence, hold well below the gap and above the vibrations, and the polarisability is by Clausius and Mossotti's relation. A single permittivity is a mean over directions, and the single index and the reflectance follow from the mean electronic permittivity. The principal indices are listed lowest first, and the birefringence is their spread.", "Tensors have x along a and y in the plane of a and b, and a Born tensor is that of the atom at its site's listed position, with a row for each direction of the field. An element's sites are numbered in the structure's order.", "The structure's stability wasn't tested in HSE06."], "caution": "Some of these results are doubtful; see the notes after them.", "structure": {"origin_choice": 2, "cell": {"a": 4.346, "c": 14.874}, "sites": [["Ba", "2c", 0.25, 0.25, 0.1003], ["La", "2c", 0.25, 0.25, 0.6222], ["Se", "2c", 0.25, 0.25, 0.406], ["Se", "2c", 0.25, 0.25, 0.8049], ["F", "2a", 0.75, 0.25, 0]], "relaxed_in": "r²SCAN+rVV10", "starting_structure": "a calculated one from the Alexandria database"}, "values": {"electronic_permittivity": 4.85, "refractive_index": 2.2, "principal_refractive_indices": [2.16, 2.223, 2.223], "birefringence": 0.063, "reflectance_below_the_gap": 0.141, "electronic_polarisability_Å3_per_formula_unit": 18.8, "electronic_permittivity_tensor": [[4.94, 0, 0], [0, 4.94, 0], [0, 0, 4.67]], "born_charges_e": [{"site": "Ba", "mean": 3.04, "tensor": [[2.71, 0, 0], [0, 2.71, 0], [0, 0, 3.69]]}, {"site": "La", "mean": 3.52, "tensor": [[3.7, 0, 0], [0, 3.7, 0], [0, 0, 3.15]]}, {"site": "Se1", "mean": -2.55, "tensor": [[-3.13, 0, 0], [0, -3.13, 0], [0, 0, -1.37]]}, {"site": "Se2", "mean": -2.17, "tensor": [[-1.83, 0, 0], [0, -1.83, 0], [0, 0, -2.84]]}, {"site": "F", "mean": -1.84, "tensor": [[-1.45, 0, 0], [0, -1.45, 0], [0, 0, -2.63]]}]}, "ground_state": {"method": "r²SCAN+rVV10", "program": "dft", "energy_above_hull_meV_per_atom": 115, "magnetic_order": "none"}, "notes_on_the_results": {"notes": ["Where the gap without exact exchange is narrow or closed, as it is here, HSE06's electronic permittivity can be far off.", "The remaining notes are on the crystal's structure and ground state.", "At its size, the gap in r²SCAN+rVV10 is typically 20 to 40% too narrow, by our tests, and can be under half the real one."]}, "run_times": {"this_property": ["HSE06 single point (10 atoms, 32 k-points): 24 s on 16 vCPUs (Intel Xeon).", "HSE06 DFPT permittivity and Born charges with their ground state (10 atoms, 32 k-points, 128-point k-mesh for the field's response in a reduced basis, 784-point k-mesh for the sum of the electric susceptibility, 9-point k-mesh for the exact exchange in that response): 20 min on 32 vCPUs (Intel Xeon).", "Together these used 11 vCPU-hours."]}}